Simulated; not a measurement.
{"formula": "Cr2N", "space_group": "P-31m", "property": "relaxed structure and ground state", "method": {"name": "rVV10", "program": "VASP 6.6.1", "in_general": "The crystal is relaxed with density functional theory in VASP, a plane-wave PAW code, using rVV10, a nonlocal van der Waals functional, with spin. DFT starts from a learned potential's guess (PET-MAD or PET-OMat) where that lies near the starting structure, and from the starting structure too where the guess goes far. A few collinear magnetic orders are tried wherever a moment survives, and the relaxation keeps the starting symmetry unless such an order lowers it. All this is at 0 K, for perfectly ordered crystals, without zero-point energy, spin–orbit coupling or a Hubbard U. VASP gives the energies, forces and stresses, and our own optimiser moves the atoms and the cell, with the stress corrected for the finite cutoff.", "caveats": ["This functional's exchange is a GGA's, which makes a magnetic insulator's gap far too narrow, or closes it. In our test rev-vdW-DF2 gave NiCl₂ 1.0 eV, where HSE06 gave 4.2."]}, "notes": ["This functional's exchange is a GGA's, which makes a magnetic insulator's gap far too narrow, or closes it. In our test rev-vdW-DF2 gave NiCl₂ 1.0 eV, where HSE06 gave 4.2."], "values": {"volume_Å3_per_atom": 9.99, "density_g_per_cm3": 6.54, "formation_energy_eV_per_atom": -0.366, "band_gap_eV": 0.0, "magnetic_order": "antiferromagnetic", "net_spin_moment_μB_per_formula_unit": 0.0, "largest_atomic_spin_moment_μB": 0.91}, "structure": {"cell": {"a": 4.802, "c": 4.501}, "sites": [["Cr", "6k", 0.3329, 0, 0.2459], ["N", "1a", 0, 0, 0], ["N", "2d", "1/3", "2/3", 0.5]], "relaxed_in": "rVV10", "starting_structure": "a measured one from the Crystallography Open Database", "before_relaxation": {"space_group": "P-31m", "cell": {"a": 4.811, "c": 4.477}, "sites": [["Cr", "6k", 0.333, 0, 0.2491], ["N", "1a", 0, 0, 0], ["N", "2d", "1/3", "2/3", 0.5]]}}, "measured": ["Measured at an unlisted temperature: a = 4.811 Å and c = 4.477 Å (Cabana et al., Inorganic Chemistry, 2004; COD 4311894). The relaxed volume is 0.2% larger. In the measured cell, the relaxed fractional coordinates put every atom within 0.02 Å of its measured place."], "notes_on_the_results": {"notes": ["Relaxed Cr₂N: space group P-31m, 9 atoms in the primitive cell, 9.99 Å³ per atom, 6.54 g/cm³", "Neighbours: Cr has 3 N (1 at 1.94 and 2 at 1.97 Å) and 12 Cr (3 at 2.73, 6 at 2.77 and 3 at 2.79 Å). N1 has 6 Cr at 1.94 Å [NCr₆ octahedron]. N2 has 6 Cr at 1.97 Å [NCr₆ octahedron].", "Formation energy: −0.366 eV per atom, from antiferromagnetic bcc Cr (space group Im-3m) and N₂ molecules.", "Magnetism: antiferromagnetic, with no net moment. Spins are opposed in 2/3 of the Cr–Cr pairs at 2.73 Å and in 2/3 at 2.77 Å. The spins form alternating (100) layers, 1.4 Å apart. The pairs that N bridges at over 140° are Cr–N–Cr at 3.89 Å (180°) and 3.94 Å (180°), all parallel. The moments within atomic spheres, whose radii are about 0.4 of each atom's shortest bond and so grow with it, are Cr ±0.91 and ±0.83; N1 ±0.04; N2 ±0.03 μB. DFT often gives a metal weak moments that the real one lacks, so these may not be real.", "This is the lowest state found from 20 collinear starts. On the structure relaxed from parallel spins, rougher runs with fewer k-points give the states these energies in meV per Cr, by the share of Cr–Cr pairs that are opposed: this order (2/3 at 2.72 Å, 2/3 at 2.76 Å, none at 3.85 Å and none at 3.91 Å), −2.7; 2/3 at 2.72 Å, none at 2.76 Å, none at 3.85 Å and 2/3 at 3.91 Å (0.3 μB on Cr), −0.3; 2/3 at 2.72 Å, none at 2.76 Å, none at 3.85 Å and 2/3 at 3.91 Å (0.2 μB on Cr), −0.3; all at 2.72 Å, none at 2.76 Å, none at 3.85 Å and all at 3.91 Å (0.3 μB on only 2/3 of the Cr), −0.3; no moments, 0. With each relaxed and with the full k-points, this state lies 6.9 meV per Cr below the state without moments.", "This order strains the crystal by up to 0.7% and shifts atoms by up to 0.04 Å, which is averaged out in the structure above.", "Band gap (rVV10): none, so it is a metal. The density of states at the Fermi level, averaged over about 0.1 eV, is 0.95 per eV per atom."]}, "run_times": {"this_calculation": ["VASP, rVV10 single point, 19 runs (9 atoms): from 42 s (324 k-points, light settings) to 6.0 min (7×7×7 k-mesh, spin-polarised, light settings) on 16 vCPUs, summing to 51 min.", "VASP, rVV10 single point, 8 runs (18 atoms, spin-polarised): from 3.8 min (150 k-points, light settings) to 18 min (288 k-points) on 32 vCPUs, summing to 69 min.", "The learned potential PET-OMat, finite-difference Hessian to precondition DFT's relaxation, 10 runs: from 8 s to 12 s (both of those: 9 atoms) on 4 vCPUs, summing to 95 s.", "VASP, rVV10 relaxation, 5 runs (9 atoms): from 7.0 min (576 k-points, 4 steps) to 43 min (252 k-points, spin-polarised, 5 steps) on 16 vCPUs (AMD EPYC), summing to 95 min.", "VASP, rVV10 relaxation, 5 runs (18 atoms, spin-polarised, 6 steps): from 19 min to 38 min (both of those: 144 k-points) on 32 vCPUs, summing to 2.3 h.", "VASP, rVV10 single point with band energies (18 atoms, 288 k-points, bands at 186 k-points, spin-polarised): 19 min on 32 vCPUs (AMD EPYC).", "Together these used 159 vCPU-hours."]}}